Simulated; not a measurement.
{"formula": "Tl2SrCaBr6", "space_group": "R3", "property": "refractive index and optical absorption", "method": {"name": "r²SCAN with spin–orbit coupling, by independent particles, with the shift that would give HSE06's gap without the coupling, and without excitons, local fields or phonons", "program": "dft", "known_error": "In our tests it missed 15 measured gaps of compounds of Tl, Pb or Bi by 0.4 eV on average, mostly too low, and eight refractive indices were 4% too high."}, "notes": ["Each transition is smeared by 0.1 eV, which limits how well an onset is placed.", "In our tests on five halides of Tl or Pb, HSE06's gap with the coupling was 0.4 to 1.0 eV narrower than the measured one.", "The remaining notes are on the crystal's structure and ground state.", "Without spin–orbit coupling, the gap in r²SCAN+rVV10 of a halide of Tl or Pb is typically about 10% too narrow.", "With spin–orbit coupling a gap in r²SCAN+rVV10 is usually too narrow, so it needn't be nearer the real one than the gap without."], "values": {"refractive_index_at_long_wavelengths": 1.89, "electronic_permittivity": 3.56, "refractive_index_at_589_nm": 1.94, "refractive_index_at_589_nm_by_polarisation": {"across c": 1.96, "along c": 1.91}, "birefringence_at_long_wavelengths": 0.04, "birefringence_at_589_nm": 0.046, "abbe_number": 22, "onset_of_direct_absorption_at_1_per_μm_eV": 4.67, "onset_above_band_gap_eV": 0.12, "onset_of_direct_absorption_at_10_per_μm_eV": 4.67, "direct_absorption_at_589_nm_per_μm": 0, "efficiency_of_an_ideal_solar_cell_0.5_μm_thick_by_direct_absorption_percent": 0.0}, "structure": {"cell": {"a": 7.999, "c": 19.481}, "sites": [["Tl", "3a", 0, 0, 0], ["Tl", "3a", 0, 0, 0.4986], ["Sr", "3a", 0, 0, 0.2198], ["Ca", "3a", 0, 0, 0.7184], ["Br", "9b", 0.0719, 0.339, 0.7918], ["Br", "9b", 0.0789, 0.7193, 0.2939]], "relaxed_in": "r²SCAN+rVV10", "starting_structure": "a calculated one from the Alexandria database"}, "ground_state": {"method": "r²SCAN+rVV10", "program": "dft", "energy_above_hull_meV_per_atom": 52, "magnetic_order": "none"}, "notes_on_the_results": {"notes": ["Every transition is moved up by 0.50 eV, which without the coupling would make the least direct gap 5.03 eV, as in HSE06. The coupling narrows r²SCAN's least direct gap by 0.36 eV, to 4.17 eV, which the shift makes 4.67 eV. It narrows r²SCAN's band gap by 0.45 eV, and the same change turns the 5.00 eV in HSE06 into 4.55 eV.", "Up to 12 eV, the mean ε₂, smoothed by 0.1 eV, has peaks of 3.0 at 4.9 eV, 4.0 at 5.8 eV, 5.4 at 6.6 eV and 3.4 at 10.2 eV.", "Without the coupling, by the same functional and shift, absorption would reach 1 per μm at 5.03 eV, which is 0.03 eV above its band gap of 5.00 eV; the index at 589 nm would be 1.92; the Abbe number would be 24.2; a film's efficiency would be 0.0%."]}, "run_times": {"this_property": ["r²SCAN single point, 2 runs (10 atoms): 14 s (3×3×3 k-mesh) and 30 s (5×5×5 k-mesh) on 4 vCPUs (Intel Xeon).", "r²SCAN single point with band energies, 2 runs (10 atoms, 3×3×3 k-mesh): 29 s (bands at 25 k-points) and 47 s (bands at 47 k-points) on 4 vCPUs (Intel Xeon).", "HSE06 single point with band energies (10 atoms, 16 k-points, bands at 4 k-points): 37 s on 16 vCPUs (Intel Xeon).", "r²SCAN+SOC single point with band energies (10 atoms, 3×3×3 k-mesh, with a search for the band edges over many further k-points): 32 s on 16 vCPUs (Intel Xeon).", "r²SCAN+SOC single point with independent-particle optics (10 atoms, 4×4×4 k-mesh, 12×12×12 k-mesh for the optics, 232 bands): 13 min on 16 vCPUs (Intel Xeon).", "r²SCAN single point with independent-particle optics (10 atoms, 4×4×4 k-mesh, 12×12×12 k-mesh for the optics, 116 bands): 1.8 min on 16 vCPUs (Intel Xeon).", "r²SCAN single point with independent-particle optics (10 atoms, 4×4×4 k-mesh, 116 bands, k·p interpolation between the k-points): 1.9 min on 4 vCPUs (Intel Xeon).", "Together these used 4.5 vCPU-hours."]}}